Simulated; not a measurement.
{"formula": "CoRhP", "space_group": "P4/nmm", "property": "electric field gradients and quadrupole couplings", "method": {"name": "r²SCAN", "program": "dft", "known_error": "In our tests on 74 crystals, none a known magnet or with a U, 83 quadrupole couplings lay typically 10% from the measured ones, but small ones can be far off, and in four salts with nearly degenerate d orbitals Fe's Mössbauer splittings were mostly 1.6 to 3 times too large."}, "notes": ["The gradients are for atoms at rest. Vzz is the tensor's principal value of largest size. A coupling is the size of eQVzz/h, for the isotope's tabulated quadrupole moment Q (Stone, IAEA, INDC(NDS)-0833, 2021).", "The gradients are those of the magnetic state, whose order, uneven filling of the orbitals or slight distortion can give a site a gradient or an asymmetry that the structure's symmetry forbids. Where it makes a site's atoms differ, the largest is given. An NQR line leaves out the hyperfine field of that order, which would split it.", "The remaining notes are on the crystal's structure and ground state.", "r²SCAN puts the magnetic metals Cr, Fe and Co too low in energy beside many of their compounds, so one that has been made can seem unstable, most of all where that element is among its competing phases.", "r²SCAN can give a metal moments that are too large, or that the real one lacks, and can choose the wrong order."], "caution": "Some of these results are doubtful; see the notes after them.", "values": {"sites": {"Co": {"Vzz_1e21_V_per_m2": 0.65, "asymmetry": 0.0, "Vzz_axis": "along c", "isotope": "59Co", "quadrupole_coupling_size_MHz": 6.59, "highest_NQR_line_MHz": 1.41}, "Rh": {"Vzz_1e21_V_per_m2": -1.15, "asymmetry": 0.0}, "P": {"Vzz_1e21_V_per_m2": -2.49, "asymmetry": 0.0}}}, "structure": {"origin_choice": 2, "cell": {"a": 3.531, "c": 5.681}, "sites": [["Co", "2a", 0.75, 0.25, 0], ["Rh", "2c", 0.25, 0.25, 0.3712], ["P", "2c", 0.25, 0.25, 0.765]], "relaxed_in": "r²SCAN", "starting_structure": "a calculated one from the Alexandria database"}, "ground_state": {"method": "r²SCAN", "program": "dft", "energy_above_hull_meV_per_atom": 47, "magnetic_order": "antiferromagnetic"}, "notes_on_the_results": {"notes": ["By Löwdin's projections, Co's d orbitals hold 8.01 electrons, and dxy + dx²−y² − (dxz + dyz)/2 − dz² is −0.02, with z along the axis of Vzz. These counts move charge from anions to cations, so they compare only between sites with like neighbours, and to about 0.03 electron. A positive imbalance makes Vzz more positive, but uneven p orbitals, which aren't counted, often outweigh it.", "At Rh and P, a coarser mesh of k-points may change the gradient by up to a quarter, or by 0.04 × 10²¹ V/m² where it is small."]}, "run_times": {"this_property": ["r²SCAN single point with electric field gradients, 2 runs (12 atoms, spin-polarised): 15 s (588 k-points) and 26 s (1,296 k-points) on 16 vCPUs (AMD EPYC).", "r²SCAN single point (12 atoms, 588 k-points, spin-polarised): 18 s on 16 vCPUs (AMD EPYC).", "Together these used 16 vCPU-minutes."]}}